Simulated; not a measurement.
{"formula": "Rh", "space_group": "Fm-3m", "property": "sound speeds, the Debye temperature, and rough estimates of the thermal conductivity", "method": {"name": "Christoffel's equation for sound, starting from the crystal as relaxed in vdW-DF-cx", "program": "VASP 6.6.1", "run_in": "vdW-DF-cx", "by_quantity": ["Debye temperature, longitudinal speed of sound, transverse speed of sound: vdW-DF-cx, from the elastic constants"], "in_general": "The elastic constants, from strained cells in the ground state's own method, give the speeds and the Debye temperature. Cahill's model gives the conductivity of a glass, and Slack's formula a rough one for the crystal, with no scattering calculated and the anharmonicity guessed from Poisson's ratio. In our test on 51 measured crystals, with r²SCAN's elastic constants, Slack's was typically off by a factor of 2.6, either way. The ground state's own program gives the stresses. Our own scripts fit the elastic constants to them, and apply the published formulas."}, "values": {"longitudinal_sound_speed_of_a_polycrystal_in_km/s": 6.42, "shear_sound_speed_of_a_polycrystal_in_km/s": 3.68, "Debye_mean_of_the_sound_speeds_in_km/s": 4.07, "highest_sound_speed_in_any_direction_in_km/s": 6.72, "lowest_sound_speed_in_any_direction_in_km/s": 3.17, "acoustic_impedance_of_a_polycrystal_in_MRayl": 80.7, "Debye_temperature_from_the_elastic_constants_in_K": 507, "least_lattice_thermal_conductivity_at_300_K_by_Cahill's_model_in_W/(m_K)": 1.13, "lattice_thermal_conductivity_at_300_K_by_Slack's_formula_in_W/(m_K)": null}, "structure": {"cell": {"a": 3.788}, "sites": [["Rh", "4a", 0, 0, 0]], "relaxed_in": "vdW-DF-cx", "starting_structure": "a measured one from the Crystallography Open Database"}, "notes_on_the_results": {"notes": ["Sound, from the elastic constants by VASP's vdW-DF-cx: in a polycrystal 6.42 km/s lengthwise and 3.68 in shear, from a bulk modulus of 292 GPa, a shear modulus of 170 GPa and a density of 12.58 g/cm³. Its acoustic impedance is 80.7 MRayl.", "The three waves' speeds in km/s are 6.05, 4.06 and 4.06 along a. Over all directions they range from 3.17 to 6.72.", "Debye temperature: 507 K, from a mean speed of 4.07 km/s, which is over the single crystal's directions and weights the slowest waves most.", "Cahill's model gives 1.13 W/(m K) at 300 K for the conductivity that its lattice would have as a glass, which is roughly the least that it could have.", "In vdW-DF-cx it is a metal, whose electrons carry and scatter heat, so Slack's estimate is left out."]}, "run_times": {"this_calculation": ["The learned potential PET-OMat, finite-difference Hessian to precondition DFT's relaxation, 2 runs (1 atom): 1 s each on 4 vCPUs (AMD EPYC).", "VASP, vdW-DF-cx relaxation in a fixed cell for the elastic constants, 2 runs (1 atom, 30×30×30 k-mesh, 1 step): 96 s to 1.7 min each on 16 vCPUs.", "Together these used 53 vCPU-minutes."]}}